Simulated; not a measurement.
{"formula": "Ir3In7", "space_group": "Im-3m", "property": "optical response and colour of a metal", "method": {"name": "r²SCAN", "program": "dft", "known_error": "In our tests on 21 metals, its reflectance near 633 nm missed the measured one by 4 percentage points in the median, but by 19 to 28 in copper, TiN and AuAl₂, and in an earlier test by 38 in VN."}, "notes": ["The spectrum is that of independent particles, without local fields or spin–orbit coupling. The free electrons' damping isn't calculated, but taken as 0.1 eV. The transitions between bands are smeared by 0.1 eV, and their lifetimes, which would smooth peaks and dips, are left out.", "A reflectance is a flat surface's at normal incidence, and the colour is that of its mirror reflection in daylight. They and ε are means over polarisations. The film is free-standing and has that mean ε, and the sunlight is AM1.5G. The sphere is far smaller than the wavelength, and a value for a range is a mean over photon energy. The dip is the lowest clear local minimum from 390 to 750 nm, and its place is only rough.", "The lowest plasmon is taken as the first energy at which ε₁ rises through zero with an ε₂ under 2, or under 5 if that zero is sharp. The strongest peak of energy loss can lie far higher. Over 8 eV ε₁ often grazes zero, so the plasmon can be many eV wide, and another zero could have counted. Its energy hasn't been tested against measurement."], "structure": {"cell": {"a": 9.448}, "sites": [["Ir", "12e", 0.3477, 0, 0], ["In", "12d", 0.25, 0, 0.5], ["In", "16f", 0.1586, 0.1586, 0.1586]], "relaxed_in": "r²SCAN", "starting_structure": "a calculated one from the Alexandria database"}, "values": {"unscreened_plasma_energy_of_free_electrons_eV": 2.95, "lowest_plasmon_eV": 12.88, "interband_onset_eV": null, "reflectance_percent": {"450 nm": 44, "550 nm": 37, "633 nm": 39, "650 nm": 38}, "permittivity_at_633_nm": {"ε1": 5.2, "ε2": 11}, "dip_in_reflectance": {"wavelength_nm": 670, "reflectance_percent": 37}, "interband_ε2": {"0.5 eV": 106, "0.75 eV": 52, "1 eV": 24, "1.25 eV": 13, "1.5 eV": 11, "2 eV": 12, "3 eV": 16, "5 eV": 9.0}, "colour_CIELAB": {"L*": 68, "a*": 4, "b*": -6, "C*": 7}, "sunlight_absorbed_by_an_opaque_piece_percent": 47, "daylight_through_a_10_nm_film_percent": 37, "absorption_of_a_small_sphere_in_water_um2_per_um3": {"400 to 700 nm": 12, "700 to 1350 nm": 9.6}, "mean_interband_ε2_from_800_to_2500_nm": 34}, "ground_state": {"method": "r²SCAN", "program": "dft", "energy_above_hull_meV_per_atom": 20, "magnetic_order": "none"}, "notes_on_the_results": {"notes": ["The mean ε₁ first rises through zero at 1.64 eV, but with an ε₂ of 10 that is too damped to count as a plasmon. The lowest zero that is sharp, or has little loss, is the plasmon at 12.88 eV.", "Up to 8 eV, the mean ε₂ of the transitions between bands has a local peak of 19 at 3.4 eV. It is already over 1 at 0.3 eV, the lowest energy that is looked at, so no onset is given. A clear window, in which it stays under 1 just above the plasmon, is looked for only where the plasmon lies under 5 eV.", "Between 0.5 and 5 eV, a small sphere of it in water absorbs with its most prominent peak at 1.63 eV, where its cross-section for each volume is 15 μm² per μm³ and ε is −0.16 + 10i. By 5 eV that cross-section has risen further, to 58. The sphere's plasmon needs ε₁ near −3.5 and a small ε₂."]}, "run_times": {"this_property": ["r²SCAN single point with independent-particle optics (20 atoms, 6×6×6 k-mesh, 293 bands, k·p interpolation between the k-points): 2.2 min on 4 vCPUs (Intel Xeon)."]}}